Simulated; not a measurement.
{"formula": "Ba2In2O5", "space_group": "P4/mmm", "property": "relaxed structure and formation energy", "method": {"name": "r²SCAN", "program": "dft", "known_error": "On oxides and halides in our tests, it missed measured formation enthalpies by 0.07 eV per atom and volumes by 1% on average. Its competing phases and elements may have used any of our builds. Put on one zero, their energies agreed within 0.13 meV per atom in nine of ten, but about one magnetic run in fifty ended in another state."}, "notes": ["A learned potential took the relaxation's first steps, and DFT finished it. No distortion of lower symmetry was looked for, except any that an order of spins or orbitals brings, so the crystal may be unstable against one.", "The hull is built from a list of measured and predicted phases of these elements, in the same method. Most of those were relaxed by a learned potential and then loosely by DFT, which in a few left the potential's cell as it was.", "A label such as Ba1 counts that element's sites, in the structure's order.", "The formation energy is relative to bcc Ba, tetragonal In and O₂ molecules.", "The gap of an oxide of Zn, Cd, In or tetravalent Sn in r²SCAN is often half the real one."], "values": {"formation_energy_eV_per_atom": -2.274, "energy_above_hull_meV_per_atom": 44, "cohesive_energy_eV_per_atom": 4.84, "band_gap_eV": 0.72, "gap_is_direct": false, "least_direct_gap_eV": 1.37, "density_g_per_cm3": 6.55, "volume_Å3_per_atom": 16.46, "magnetic_order": "none", "dimensions_of_bonding": 3, "is_polar": false, "nearest_neighbours_Å": {"In–O": 2.06, "Ba–O": 2.77}, "neighbours": {"Ba1": "12 O (4 at 2.98 and 8 at 3.17 Å) [BaO₁₂ cuboctahedron]", "Ba2": "8 O at 2.77 Å [BaO₈ cube]", "In": "5 O (1 at 2.06 and 4 at 2.13 Å) [InO₅ square pyramid]", "O1": "2 In at 2.06 Å (180° apart) and 4 Ba at 2.98 Å", "O2": "2 In at 2.13 Å (163° apart) and 4 Ba (2 at 2.77 and 2 at 3.17 Å)"}, "shortest_distances_of_other_pairs_Å": {"Ba–In": 3.62}, "lowest_mixture_of_other_formulas": [{"formula": "Ba3In2O6", "space_group": "I4/mmm", "share_of_atoms": 0.611, "formation_energy_eV_per_atom": -2.413, "structure_is_from": "the Materials Project"}, {"formula": "BaIn2O4", "space_group": "P2_1/m", "share_of_atoms": 0.389, "formation_energy_eV_per_atom": -2.17, "structure_is_from": "OQMD"}], "energy_above_that_mixture_meV_per_atom": 44}, "measured": ["Measured on Ba2In2O5 (Ima2): optical gap 2.94 eV (at an unstated temperature, by diffuse reflectance spectroscopy, on a polycrystal).", "Measured on Ba2In2O5 (Ima2): volume 16.97 Å³/atom (diffraction)."], "structure": {"cell": {"a": 4.212, "c": 8.351}, "sites": [["Ba", "1a", 0, 0, 0], ["Ba", "1b", 0, 0, 0.5], ["In", "2h", 0.5, 0.5, 0.2465], ["O", "1c", 0.5, 0.5, 0], ["O", "4i", 0, 0.5, 0.2838]], "relaxed_in": "r²SCAN", "before_relaxation": {"source": "a calculated one from the Open Quantum Materials Database", "space_group": "P4/mmm", "cell": {"a": 4.229, "c": 8.355}, "sites": [["Ba", "1a", 0, 0, 0], ["Ba", "1b", 0, 0, 0.5], ["In", "2h", 0.5, 0.5, 0.2474], ["O", "1c", 0.5, 0.5, 0], ["O", "4i", 0, 0.5, 0.2845]]}}, "notes_on_the_results": {"notes": ["Through its 12 O, Ba1 shares faces with 6 Ba and 8 In, and corners with 12 Ba. Through its 8 O, Ba2 shares faces with 2 Ba, edges with 4 Ba and 8 In, and corners with 8 Ba. Through its 5 O, In shares faces with 4 Ba, edges with 4 Ba, and corners with 5 In (In–O–In 163 to 180°).", "Another structure of this formula, one from the Materials Project in space group Ima2, lies 43 meV per atom below the crystal. That structure has a formation energy of −2.317 eV per atom and 17.0 Å³ per atom, and is listed with 18 atoms in its primitive cell. On its own mesh of k-points, that structure's gap is 1.4 eV in r²SCAN. The Materials Project or the COD lists a sample in that space group.", "No moments survive from a start with parallel spins.", "The band gap is indirect, from M to Γ. The least direct gap lies at Γ."]}, "run_times": {"relaxation_and_ground_state": ["The learned potential PET-MAD, first guess at the structure, which DFT may not use (9 atoms): 11 s on 4 vCPUs (AMD EPYC).", "r²SCAN single point, 2 runs (9 atoms): 10 s (294 k-points) and 11 s (64 k-points, spin-polarised) on 4 vCPUs (AMD EPYC).", "r²SCAN relaxation (9 atoms, 128 k-points, 4 steps): 9 s on 4 vCPUs (AMD EPYC).", "r²SCAN single point with band energies, 2 runs (9 atoms, 144 k-points): 10 s (bands at 13 k-points) and 14 s (bands at 109 k-points) on 4 vCPUs (AMD EPYC).", "Together these used 4.3 vCPU-minutes."]}}